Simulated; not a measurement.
{"formula": "NaAg2PuCl6", "space_group": "R-3", "property": "magnetic ground state among collinear orders", "method": {"name": "r²SCAN+rVV10", "program": "dft", "known_error": "On compounds of Ce, Yb and the actinides in our tests, it told rightly whether a magnet has a net moment or is an antiferromagnet in 29 of 41, and gave moments to 30 of 43 that have no magnetic order."}, "notes": ["The moments are spins alone, and a site's is that within a sphere whose radius is about 0.4 of its atom's shortest bond.", "The values with spin–orbit coupling rest on a further run, with no atom moved and the spins started along c. All the others leave it out. A small change in an actinide's spin doesn't show that the coupling matters little.", "A partly filled 5f shell has several states in r²SCAN, and a calculation can end in one that is up to 0.1 eV per atom above the lowest, with another gap and another ranking of the magnetic orders.", "The moments on plutonium are the spins alone, without the orbital moment, which opposes the spin and is usually as large or larger. The real moments on plutonium, and their order, may be quite different, or they may vanish. With five 5f electrons plutonium's real moment is about 1 μB at most, and with six it is zero, so a larger spin here doesn't mean a larger real moment.", "r²SCAN puts the filled 5f levels of plutonium too high and the empty ones too low, so the real gap may be much wider than r²SCAN's, as it was by 1.5 to 2 eV in our tests of three dioxides.", "With spin–orbit coupling a gap in r²SCAN+rVV10 is usually too narrow, so it needn't be nearer the real one than the gap without."], "caution": "Some of these results are doubtful; see the notes after them.", "values": {"magnetic_order": "ferromagnetic", "kind_of_order_is_decided_in_this_method": false, "net_moment_μB_per_formula_unit": 5.0, "magnetisation_T": 0.23, "site_moments_μB": {"Pu": 4.71}, "with_spin_orbit": {"sizes_of_spin_moments_μB": {"Pu": 4.54}, "net_spin_moment_μB_per_formula_unit": 4.85}, "without_it_on_the_same_k_points": {"sizes_of_spin_moments_μB": {"Pu": 4.71}, "net_spin_moment_μB_per_formula_unit": 5.0}, "list_of_orders": [{"order": "spins opposed in 2/3 of the Pu–Pu pairs at 6.78 Å and 2/3 at 7.57 Å", "energy_meV_per_magnetic_atom": -0.1}, {"order": "parallel spins", "energy_meV_per_magnetic_atom": 0}, {"order": "spins opposed in 2/3 of the Pu–Pu pairs at 6.78 Å and 1/3 at 7.57 Å", "energy_meV_per_magnetic_atom": 0.0}, {"order": "spins opposed in none of the Pu–Pu pairs at 6.78 Å and all at 7.57 Å", "energy_meV_per_magnetic_atom": 0.3}]}, "structure": {"cell": {"a": 6.807, "c": 19.228}, "sites": [["Na", "3a", 0, 0, 0], ["Ag", "6c", 0, 0, 0.3144], ["Pu", "3b", 0, 0, 0.5], ["Cl", "18f", 0.0104, 0.3225, 0.5863]], "relaxed_in": "r²SCAN+rVV10", "starting_structure": "a calculated one from the Alexandria database"}, "ground_state": {"method": "r²SCAN+rVV10", "program": "dft", "energy_above_hull_meV_per_atom": 46}, "notes_on_the_results": {"notes": ["By their coarse meshes of k-points, the list's energies can be several meV off.", "The lowest orders that were compared lie within 1 meV per magnetic atom of each other, so in this method the crystal would order only below about 10 K, if at all, unless other pairs of spins couple more strongly.", "The magnetic order is undecided, since the lowest states are too close to rank with confidence. One of them has opposed spins and no net moment, and the values are for another.", "This is the lowest state found from four collinear starts. The list's distances and energies, per Pu, are from rougher runs with fewer k-points, on the structure to which parallel spins first relaxed. With the two compared states relaxed and with the full k-points, the best other state lies 0.2 meV per Pu higher.", "Parallel spins gain 18.4 meV per Pu by a distortion that changes the crystal's symmetry, to which an opposed order led, and the comparison allows for that. Much of that gain may come from another filling of the f orbitals, and not from the atoms' moves.", "A distortion to a lower symmetry strains the crystal by up to 0.4% and shifts atoms by up to 0.01 Å, which is averaged out in the structure that is given. Before that averaging, Pu has 6 Cl (4 at 2.72 and 2 at 2.74 Å)."]}}